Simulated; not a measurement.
{"formula": "Ca2EuSbO6", "space_group": "Pc", "property": "Mössbauer parameters", "of": {"nucleus": "121Sb"}, "method": {"name": "r²SCAN", "program": "dft", "known_error": "In our tests its isomer shifts missed 16 measured ones by 0.5 mm/s on average, and its quadrupole couplings missed 83 measured ones of various elements, three of them Sb's, by 10% in the median."}, "notes": ["The parameters are for atoms at rest. Velocities are for the γ ray of 37.13 keV. The coupling is eQVzz, for the ground level's tabulated quadrupole moment Q of −543 mb (Stone, IAEA, INDC(NDS)-0833, 2021).", "The hyperfine field rests on the calculated magnetic order, leaves out its orbital and dipolar parts, and isn't given as a value. At Sb in Pd₂MnSb it was 15% too large (Phys. Rev. C 13, OSTI 7362589).", "The isomer shift is against InSb, from the density at the nucleus by a straight line that is fitted to the measured shifts of 16 sites. In our tests that line put InSb itself at +0.47 mm/s, and not at zero. How well it ranks similar crystals hasn't been tested.", "Spin–orbit coupling is left out, which can move the gradients at and beside Eu and Sb. In our tests it moved some heavy elements' by next to nothing, and Bi's in Bi₂Se₃ by over half.", "The gradients are those of the magnetic state, whose order, uneven filling of the orbitals or slight distortion can give a site a gradient or an asymmetry that the structure's symmetry forbids.", "The remaining notes are on the crystal's structure and ground state.", "r²SCAN puts Eu's filled 4f levels too high, which narrows the gap of a compound of divalent Eu or closes it, and its volume can be 5% too small. It also binds trivalent Eu too weakly, by about 0.6 eV for each Eu atom beyond its usual error, in our test against measurement.", "Beside the open 4f shell of trivalent Ce, Eu or Yb, the gap in r²SCAN usually opens at the 4f levels, and was 4 to 8 times too narrow in our tests on five oxides.", "r²SCAN can choose the wrong magnetic order, or give one to a crystal that really has none."], "caution": "The crystal's structure or ground state is in some doubt; see the notes after the results.", "structure": {"cell": {"a": 5.596, "b": 5.86, "c": 9.809, "beta": 124.36}, "sites": [["Ca", "2a", 0, 0.1974, 0], ["Ca", "2a", 0.2295, 0.2459, 0.7466], ["Eu", "2a", 0.4521, 0.3119, 0.4882], ["Sb", "2a", 0.7308, 0.2452, 0.2488], ["O", "2a", 0.0796, 0.0691, 0.3082], ["O", "2a", 0.3927, 0.4275, 0.199], ["O", "2a", 0.4948, 0.0403, 0.6754], ["O", "2a", 0.6222, 0.3112, 0.0212], ["O", "2a", 0.8315, 0.1875, 0.4767], ["O", "2a", 0.9878, 0.4786, 0.8253]], "relaxed_in": "r²SCAN", "starting_structure": "a guess, made by putting other elements into another crystal's structure, and relaxing or resizing it with learned potentials"}, "values": {"sites": {"Sb": {"isomer_shift_mm_per_s": 8.23, "quadrupole_coupling_mm_per_s": 1.09, "Vzz_1e21_V_per_m2": -2.49, "asymmetry": 0.77, "Vzz_axis": "at 14° to its shortest bond (to O)", "contact_hyperfine_field_T": null}}}, "ground_state": {"method": "r²SCAN", "program": "dft", "energy_above_hull_meV_per_atom": 2, "magnetic_order": "ferromagnetic", "kind_of_order_is_decided_in_this_method": false}, "notes_on_the_results": {"notes": ["At Sb the calculation gives a contact hyperfine field of +4.7 T, counted as positive along the crystal's net spin moment.", "By Löwdin's projections, Sb's valence shell holds 0.95 s and 1.79 p electrons, of which the p orbital along the axis of Vzz holds 0.60 electrons, and the two across it 0.60 each on average. These counts move charge from anions to cations, so they compare only between sites with like neighbours, and to about 0.03 electron. In our tests an imbalance of under 0.2 electron followed the gradient poorly. In a few test crystals an s electron was worth about −19 mm/s of shift, and a p electron +1.", "The remaining notes are on the crystal's structure and ground state.", "Its Eu has a moment of about 6 μB, which marks it as trivalent, or nearly so. The real trivalent ion has no moment in its ground state, since its orbital moment, which is left out here, cancels its spin. r²SCAN also puts its one empty majority-spin 4f level at or just above the Fermi level, which closes any real gap or makes it far too narrow.", "The magnetic order is undecided, since the lowest states are too close to rank with confidence.", "The gap depends on the order: in r²SCAN and on the same k-points, another state, with opposed spins and no net moment, has a gap that is 0.08 eV wider."]}, "run_times": {"this_property": ["r²SCAN single point with electric field gradients (20 atoms, 160 k-points, spin-polarised): 3.8 min on 16 vCPUs (Intel Xeon).", "r²SCAN single point (20 atoms, 160 k-points, spin-polarised): 6.2 min on 16 vCPUs (Intel Xeon).", "Together these used 2.7 vCPU-hours."]}}